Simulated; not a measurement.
{"formula": "Mo2S3", "space_group": "P2_1/m", "property": "band gap", "method": {"name": "HSE06, without phonons or spin–orbit coupling", "program": "dft", "known_error": "In our tests HSE06 left no gap in two magnets that are measured to have one of about 1 eV or more."}, "notes": ["The calculation keeps the crystal's symmetry, so it could miss a gap that needs orbitals or charges to order, or atoms to pair.", "Spin–orbit coupling, which is left out, can open a gap in a partly filled 4d or 5d shell.", "An atomic sphere holds only a third to three quarters of a 4d or 5d ion's spin."], "caution": "The crystal's structure or ground state is in some doubt; see the notes after the results.", "values": {"band_gap_eV": 0.0, "sizes_of_the_largest_moments_within_atomic_spheres_μB": {"Mo": 0.13}}, "structure": {"cell": {"a": 6.139, "b": 3.208, "c": 8.695, "beta": 102.68}, "sites": [["Mo", "2e", 0.1072, 0.25, 0.1232], ["Mo", "2e", 0.3148, 0.25, 0.511], ["S", "2e", 0.5042, 0.25, 0.3044], ["S", "2e", 0.7266, 0.25, 0.0142], ["S", "2e", 0.9706, 0.25, 0.6578]], "relaxed_in": "r²SCAN", "starting_structure": "a measured one from the Crystallography Open Database"}, "ground_state": {"method": "r²SCAN", "program": "dft", "energy_above_hull_meV_per_atom": 63, "band_gap_eV": 0.0, "magnetic_order": "ferromagnetic"}, "notes_on_the_results": {"notes": ["Neither spin has a gap at the Fermi level in HSE06.", "The remaining notes are on the crystal's structure and ground state.", "DFT often gives a metal weak moments that the real one lacks, so this one's may not be real."]}, "run_times": {"this_property": ["HSE06 single point with band energies, 2 runs (10 atoms, 108 k-points, bands at 8 k-points, spin-polarised): 2.8 to 4.8 min each on 16 vCPUs (AMD EPYC).", "PBEsol+U single point, 8 runs (10 atoms, 18 k-points, spin-polarised): 3 to 35 s each on 4 vCPUs, summing to 1.8 min.", "PBEsol+U search for the lowest filling of the orbitals (10 atoms, 18 k-points, spin-polarised, light settings): 41 s on 4 vCPUs (AMD EPYC).", "Together these used 2.2 vCPU-hours."]}}